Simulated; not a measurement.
{"formula": "Ca2PdNbO6", "space_group": "P2_1/m", "property": "phonon spectrum", "method": {"name": "harmonic phonons by finite displacements in r²SCAN", "program": "The DFT code for the forces and phonopy 4.13 for the interpolation, with our own scripts for the force constants and sums", "known_error": "In our tests of r²SCAN on magnetic insulators, mostly with a U, the highest optical frequency at Γ, without any longitudinal shift, was typically 1% from the measured one and at worst 35% (17 crystals), and the entropy, which lacks the spins' part, up to 22% too low (4)."}, "notes": ["The force constants are from frozen waves at 8 distinct wavevectors, on a superlattice that is at least 10 Å across.", "The LO–TO splitting is from Born charges and ε∞ found by perturbation theory with PBEsol+U, on the crystal as relaxed in PBEsol+U, with a U of 3.5 eV on Pd, so the longitudinal modes and the highest frequency are less sure than the rest.", "The sums over the modes are given whether or not the crystal survives to each temperature, and leave out anharmonicity, thermal expansion and the spins' part.", "An instability between the calculated wavevectors could be missed, as could a weak one to a uniform strain.", "The Debye temperature is that of a Debye spectrum with the same mean frequency, and can lie far from the usual one, which rests on the sound waves.", "The dispersion's lines are in the reciprocal axes of the conventional cell, and run from Γ up to the wave that doubles the primitive cell. A point with * is interpolated, which is least sure for the lowest branches, and can make a real mode imaginary. At ζ = 0 the longitudinal modes have their shift for that direction.", "Wavevectors q are in the reciprocal axes of the conventional cell.", "The remaining notes are on the crystal's structure and ground state.", "r²SCAN can choose the wrong magnetic order, or give one to a crystal that really has none."], "caution": "The crystal's structure or ground state is in some doubt; see the notes after the results.", "structure": {"cell": {"a": 5.492, "b": 7.67, "c": 5.752, "beta": 93.1}, "sites": [["Ca", "2e", 0.0049, 0.25, 0.4283], ["Ca", "2e", 0.4727, 0.25, 0.9445], ["Pd", "2a", 0, 0, 0], ["Nb", "2d", 0.5, 0, 0.5], ["O", "2e", 0.6001, 0.25, 0.5348], ["O", "2e", 0.883, 0.25, 0.0388], ["O", "4f", 0.2155, 0.0501, 0.6794], ["O", "4f", 0.3079, 0.0526, 0.2059]], "relaxed_in": "r²SCAN", "starting_structure": "a calculated one from the Open Quantum Materials Database"}, "values": {"has_imaginary_modes": false, "highest_frequency_cm-1": 811, "optical_frequencies_at_gamma_cm-1": [104, 116, 134, 135, 142, 159, 167, 168, 170, 171, 184, 192, 201, 207, 215, 216, 225, 226, 231, 232, 236, 262, 264, 267, 267, 290, 292, 305, 316, 317, 329, 330, 341, 359, 359, 381, 385, 405, 419, 423, 435, 450, 457, 464, 478, 501, 504, 521, 522, 542, 543, 549, 555, 556, 612, 725, 810], "frequencies_at_zone_boundary_cm-1": {"q = (0, 1/2, 0)": [74, 74, 84, 84, 131, 131, 145, 145, 161, 161, 172, 172, 184, 184, 191, 191, 204, 204, 213, 213, 230, 230, 244, 244, 254, 254, 274, 274, 301, 301, 316, 316, 333, 333, 350, 350, 366, 366, 395, 395, 423, 423, 433, 433, 445, 445, 465, 465, 494, 494, 528, 528, 532, 532, 558, 558, 629, 629, 780, 780], "q = (1/2, 0, 1/2)": [84, 87, 105, 109, 114, 126, 134, 134, 143, 150, 161, 167, 171, 172, 180, 184, 191, 211, 212, 213, 220, 227, 236, 243, 259, 261, 275, 293, 294, 303, 319, 326, 330, 343, 346, 366, 371, 374, 378, 383, 386, 408, 423, 436, 466, 478, 479, 479, 501, 508, 522, 529, 542, 543, 551, 570, 606, 649, 720, 802], "q = (1/2, 0, 0)": [85, 86, 97, 109, 111, 130, 132, 141, 142, 145, 156, 162, 167, 192, 199, 199, 205, 210, 215, 223, 223, 227, 242, 242, 257, 257, 260, 274, 283, 287, 295, 316, 322, 335, 337, 351, 353, 356, 377, 379, 406, 409, 415, 448, 461, 465, 480, 481, 504, 515, 527, 540, 542, 555, 566, 580, 585, 627, 738, 811], "q = (0, 0, 1/2)": [88, 90, 100, 112, 114, 127, 130, 136, 156, 158, 167, 168, 174, 180, 187, 189, 190, 196, 206, 228, 230, 244, 245, 258, 261, 267, 273, 275, 278, 283, 318, 319, 321, 322, 336, 353, 360, 374, 388, 394, 407, 417, 426, 454, 456, 456, 464, 472, 498, 503, 516, 538, 541, 560, 572, 578, 587, 631, 738, 810], "q = (0, 1/2, 1/2)": [97, 97, 108, 108, 117, 117, 128, 128, 142, 142, 169, 169, 192, 192, 207, 207, 220, 220, 223, 223, 231, 231, 241, 241, 257, 257, 281, 281, 289, 289, 316, 316, 337, 337, 346, 346, 360, 360, 390, 390, 415, 415, 433, 433, 451, 451, 474, 474, 489, 489, 512, 512, 561, 561, 578, 578, 602, 602, 782, 782], "q = (1/2, 1/2, 1/2)": [102, 102, 113, 113, 122, 122, 135, 135, 142, 142, 145, 145, 169, 169, 191, 191, 194, 194, 218, 218, 232, 232, 250, 250, 260, 260, 284, 284, 307, 307, 333, 333, 342, 342, 362, 362, 368, 368, 379, 379, 399, 399, 412, 412, 472, 472, 482, 482, 503, 503, 520, 520, 531, 531, 568, 568, 626, 626, 768, 768], "q = (1/2, 1/2, 0)": [104, 104, 109, 109, 118, 118, 129, 129, 148, 148, 153, 153, 187, 187, 203, 203, 210, 210, 217, 217, 229, 229, 241, 241, 262, 262, 265, 265, 296, 296, 319, 319, 332, 332, 345, 345, 365, 365, 373, 373, 398, 398, 429, 429, 466, 466, 480, 480, 498, 498, 521, 521, 558, 558, 575, 575, 601, 601, 781, 781]}, "dispersion_cm-1": {"(ζ, 0, 0)": {"ζ = 0": [0, 0, 0, 104, 116, 134, 137, 142, 159, 167, 168, 170, 171, 184, 192, 205, 207, 216, 216, 225, 226, 231, 232, 255, 264, 265, 267, 277, 290, 292, 305, 316, 317, 329, 330, 341, 359, 368, 381, 385, 412, 419, 431, 435, 450, 464, 478, 486, 501, 504, 522, 524, 542, 549, 555, 556, 612, 646, 725, 810], "ζ = 1/4*": [47, 52, 97, 108, 124, 125, 137, 139, 142, 149, 162, 175, 177, 178, 179, 189, 209, 212, 220, 221, 234, 237, 239, 248, 256, 256, 270, 276, 283, 298, 303, 311, 318, 331, 340, 342, 360, 364, 370, 386, 404, 415, 418, 444, 458, 471, 474, 490, 490, 509, 525, 540, 545, 553, 561, 562, 601, 635, 733, 810], "ζ = 1/2": [85, 86, 97, 109, 111, 130, 132, 141, 142, 145, 156, 162, 167, 192, 199, 199, 205, 210, 215, 223, 223, 227, 242, 242, 257, 257, 260, 274, 283, 287, 295, 316, 322, 335, 337, 351, 353, 356, 377, 379, 406, 409, 415, 448, 461, 465, 480, 481, 504, 515, 527, 540, 542, 555, 566, 580, 585, 627, 738, 811]}, "(0, ζ, 0)": {"ζ = 0": [0, 0, 0, 107, 133, 135, 142, 146, 159, 168, 170, 171, 174, 184, 192, 201, 207, 215, 225, 226, 230, 232, 235, 248, 262, 264, 267, 280, 291, 296, 305, 317, 329, 330, 341, 355, 359, 381, 385, 389, 405, 419, 423, 435, 450, 457, 464, 478, 501, 504, 521, 523, 543, 543, 555, 556, 612, 660, 725, 810], "ζ = 1/4*": [38, 43, 79, 101, 117, 132, 143, 148, 162, 167, 170, 178, 185, 186, 193, 195, 200, 201, 216, 220, 225, 232, 248, 252, 257, 260, 263, 285, 291, 298, 307, 322, 327, 335, 344, 356, 358, 375, 386, 402, 406, 421, 432, 435, 448, 448, 459, 484, 491, 502, 521, 526, 538, 540, 557, 557, 616, 649, 744, 804], "ζ = 1/2": [74, 74, 84, 84, 131, 131, 145, 145, 161, 161, 172, 172, 184, 184, 191, 191, 204, 204, 213, 213, 230, 230, 244, 244, 254, 254, 274, 274, 301, 301, 316, 316, 333, 333, 350, 350, 366, 366, 395, 395, 423, 423, 433, 433, 445, 445, 465, 465, 494, 494, 528, 528, 532, 532, 558, 558, 629, 629, 780, 780]}, "(0, 0, ζ)": {"ζ = 0": [0, 0, 0, 104, 116, 134, 135, 145, 159, 167, 168, 170, 171, 184, 198, 201, 207, 216, 218, 225, 226, 231, 232, 236, 264, 266, 267, 290, 291, 299, 305, 316, 317, 330, 331, 341, 359, 373, 385, 402, 408, 419, 433, 435, 450, 464, 469, 478, 501, 505, 522, 533, 542, 549, 555, 556, 612, 642, 725, 810], "ζ = 1/4*": [49, 56, 93, 112, 117, 125, 133, 135, 155, 160, 165, 170, 176, 180, 194, 195, 201, 203, 205, 222, 225, 239, 244, 249, 263, 269, 273, 282, 287, 291, 316, 318, 324, 325, 334, 338, 362, 371, 389, 399, 408, 417, 427, 445, 454, 462, 471, 472, 487, 504, 522, 540, 543, 557, 558, 567, 602, 635, 732, 810], "ζ = 1/2": [88, 90, 100, 112, 114, 127, 130, 136, 156, 158, 167, 168, 174, 180, 187, 189, 190, 196, 206, 228, 230, 244, 245, 258, 261, 267, 273, 275, 278, 283, 318, 319, 321, 322, 336, 353, 360, 374, 388, 394, 407, 417, 426, 454, 456, 456, 464, 472, 498, 503, 516, 538, 541, 560, 572, 578, 587, 631, 738, 810]}}, "density_of_states": {"bin_width_cm-1": 50, "percent_of_modes": [0, 3, 12, 12, 12, 9, 10, 8, 6, 8, 7, 5, 3, 0, 1, 1, 1]}, "mean_frequency_cm-1": 330, "mean_frequency_by_element_cm-1": {"Ca": 209, "Pd": 207, "Nb": 246, "O": 405}, "debye_temperature_of_the_mean_frequency_K": 633, "widest_gap_cm-1": 28, "branch_groups": [{"branches": 58, "range_cm-1": [0, 692], "kinetic_energy_percent": {"O": 59, "Ca": 21, "Nb": 10, "Pd": 10}}, {"branches": 2, "range_cm-1": [720, 811], "kinetic_energy_percent": {"O": 98}}], "zero_point_energy_meV_per_atom": 61.4, "vibrational_free_energy_meV_per_atom": {"50 K": 61, "100 K": 60, "200 K": 51, "298 K": 34, "600 K": -54, "1000 K": -227}, "vibrational_entropy_J_per_K_mol_atoms": {"50 K": 0.9, "100 K": 4.4, "200 K": 12.7, "298 K": 19.9, "600 K": 35.2, "1000 K": 47.5}, "isochoric_heat_capacity_J_per_K_mol_atoms": {"50 K": 2.5, "100 K": 8.1, "200 K": 16.0, "298 K": 19.8, "600 K": 23.4, "1000 K": 24.4}, "isochoric_specific_heat_at_298_K_J_per_g_K": 0.528, "mean_on_site_force_constant_N_per_m": {"Ca": 120, "Pd": 345, "Nb": 429, "O": 179}, "rms_displacement_along_one_axis_at_298_K_Å": {"Ca": 0.085, "Pd": 0.06, "Nb": 0.061, "O": 0.084}, "rms_displacement_along_one_axis_at_0_K_Å": {"Ca": 0.049, "Pd": 0.031, "Nb": 0.032, "O": 0.057}, "rms_displacement_by_axis_at_298_K_Å": {"Ca": {"a": 0.085, "b": 0.089, "c": 0.081}, "Pd": {"a": 0.061, "b": 0.059, "c": 0.061}, "Nb": {"a": 0.062, "b": 0.059, "c": 0.061}, "O": {"a": 0.083, "b": 0.083, "c": 0.085}}}, "ground_state": {"method": "r²SCAN", "program": "dft", "energy_above_hull_meV_per_atom": 63, "magnetic_order": "antiferromagnetic"}, "notes_on_the_results": {"notes": ["The optical frequencies at Γ are without the shift of the longitudinal modes, which takes none above the highest.", "The zone's boundary is listed only where a wave doubles the cell. The softest mode there has 31% of its kinetic energy on Pd, 26% on O, 22% on Nb and 21% on Ca, and moves the atoms mostly along a.", "The forces are those of its calculated antiferromagnetic order at 0 K.", "The remaining notes are on the crystal's structure and ground state.", "Without a U, the gap in r²SCAN of a compound with moments on an open d shell can be several times too narrow."]}, "run_times": {"this_property": ["r²SCAN single point, 155 runs (spin-polarised): from 1.8 min (40 atoms, 128 k-points) to 11 min (80 atoms, 64 k-points) on 16 vCPUs, summing to 13 h.", "PBEsol+U single point, 4 runs (40 atoms, spin-polarised): from 15 s (24 k-points) to 51 s (96 k-points) on 16 vCPUs, summing to 1.9 min.", "PBEsol+U search for the lowest filling of the orbitals (40 atoms, 6 k-points, spin-polarised, light settings): 41 s on 4 vCPUs (Intel Xeon).", "PBEsol+U relaxation (40 atoms, 40 k-points, spin-polarised, 6 steps): 51 s on 16 vCPUs (Intel Xeon).", "PBEsol+U single point with band energies, 3 runs (40 atoms, 90 k-points, spin-polarised): from 63 s (bands at 46 k-points) to 2.0 min (bands at 105 k-points) on 16 vCPUs (Intel Xeon), summing to 4.2 min.", "PBEsol+U DFPT permittivity and Born charges with their ground state (40 atoms, 90 k-points, 192-point k-mesh for the density and further k-points of its own for the field's response, spin-polarised): 15 min on 32 vCPUs (Intel Xeon).", "phonopy, phonon spectrum and thermal properties from given force constants (20 atoms): 5 s on 4 vCPUs (AMD EPYC).", "phonopy, phonon density of states from given force constants (20 atoms): 2 s on 4 vCPUs (AMD EPYC).", "phonopy, phonon dispersion from given force constants (20 atoms): 2 s on 4 vCPUs (AMD EPYC).", "Together these used 223 vCPU-hours."]}}